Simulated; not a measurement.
{"material": "KSbO₃/SrTiO₃ on SrTiO₃(001)", "family": "junctions of perovskite oxides", "design": {"substrate": "SrTiO3", "face": "001", "first": "KSbO3", "second": "SrTiO3"}, "method": "PAW at 520 eV. Each layer is relaxed in r²SCAN as a strained bulk crystal. Its band edges are those of a dielectric-dependent hybrid, which is PBE0 with its share of exact exchange set once to the inverse of the layer's electronic permittivity in r²SCAN. r²SCAN adds the shifts from a finer k-mesh and from spin–orbit coupling. The potentials at the atoms of an r²SCAN superlattice line up the two layers, whose middles are held while the interfaces relax, and the barriers are the mean of its two interfaces'.", "check_against_measurements": {"summary": "The barrier for holes was compared with five measured junctions (Schafranek et al., 2011; Treske et al., 2015; Baniecki et al., 2017; Kim et al., 2019; Hoffmann et al., 2026), which are too few for a verdict. Two of the five are photoemission values that their authors think 0.3 and 0.4 eV too small, and two more junctions were left out since laboratories disagree. Its mean error was 0.58 eV in a value, more than the measured values' mean size of 0.34 eV, and 0.43 eV in a change between two junctions, which beats predicting no change (0.73 eV) only through one of the five. Two barriers calculated as 1.1 eV were measured as 0.16 and 0.30 eV, and one calculated as −0.54 eV as 0.15 eV. HSE06, which hadn't been chosen beforehand, did better on the same five, with 0.37 eV in a value and 0.16 eV in a change. The barrier for electrons did worse than predicting no change, with a mean error of 1.2 eV on six junctions, whose values were derived from valence offsets and gaps, or from tunnelling fits that their authors call underestimates (Kim et al., 2017 and 2019; Cho et al., 2021). Alloys and the gaps are unchecked.", "properties": {"barrier for holes": {"bar": "missed, with too few cases, an error in a change of 0.43 eV, against a bar of 0.35 and 0.73 for predicting no change, and an error in a value of 0.58 eV, against a bar of 0.17", "least_change_taken_as_resolved": "0.75 eV"}}, "failed": {"barrier for electrons": "an error in a change of 0.83 eV, against a bar of 0.13 and 0.27 for predicting no change"}}, "no_result": "The superlattice has next to no gap in r²SCAN, so electrons cross between its layers, and its potential doesn't give the offsets.", "run_times": ["r²SCAN relaxation of a strained layer in the DFT code, 2 runs (20 atoms): 24 to 76 s each on 16 vCPUs (AMD EPYC).", "r²SCAN bands and permittivity of a strained layer in the DFT code (20 atoms): 67 s on 16 vCPUs (AMD EPYC).", "r²SCAN relaxation of a strained layer in the DFT code, 2 runs (20 atoms): 23 to 38 s each on 16 vCPUs (AMD EPYC).", "r²SCAN bands and permittivity of a strained layer in the DFT code (20 atoms): 263 s on 16 vCPUs (AMD EPYC).", "r²SCAN relaxation of the superlattice (120 atoms): 511 s on 16 vCPUs (Intel Xeon)."]}